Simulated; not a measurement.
{"formula": "SrAg5Se4", "space_group": "Immm", "property": "orbital make-up of the electronic states", "method": {"name": "r²SCAN, with Löwdin's projections of the states", "program": "our DFT code", "known_error": "In our tests on 61 crystals, our DFT code and VASP agreed within 0.05 eV on a centre and 1 point on a share nine times in ten, but another choice of orbitals often changes a share by 10 to 60% of itself, and typically moves a centre by 0.1 eV, or by 0.3 for an early metal's d and 0.7 for a metal's p."}, "notes": ["Our DFT code projects the states on free atoms' orbitals, made orthogonal by Löwdin's method, and our own script averages over energy, so counts and shares are approximate.", "A shell's centre is the mean energy of the middle 80% of its filled states, over all its element's atoms, and its marks are the means around their 10% and 90% points. Its count includes its share of the bonds, so a formally empty shell has one too.", "Energies are from the Fermi level, and states are counted down to −12 eV, or −17 for Se 4p. A shell may have gaps between its marks, so its centre is a mean and needn't be a level. Weight in a distant band can pull a mark far out, and the centre too.", "Densities of states are of both spins, and are converged to about 5%, except beside narrow peaks and in dips. Those at the Fermi level are averaged over about 0.1 eV, so beside a steep edge they take in its tail.", "The rest of the states lies in shells that aren't named, such as most elements' outer s, or in no orbital, as between the atoms. Most metals' empty p shells aren't projected on, so their neighbours' counts and shares take in part of that weight.", "The empty d shell of Sr is projected on for the shares, and not for the counts.", "The d shell of Sr is wide enough to take in part of the neighbours' states, so its weight at the Fermi level can be too high.", "These states are calculated without spin–orbit coupling, which would split Se 4p."], "structure": {"cell": {"a": 4.237, "b": 7.877, "c": 14.479}, "sites": [["Ag", "2a", 0, 0, 0], ["Ag", "8l", 0, 0.2134, 0.3208], ["Sr", "2d", 0.5, 0, 0.5], ["Se", "4h", 0, 0.2836, 0.5], ["Se", "4j", 0.5, 0, 0.2814]], "relaxed_in": "r²SCAN", "starting_structure": "a calculated one from the Alexandria database"}, "values": {"filled_shells": {"Ag 4d": {"electrons_per_atom": 9.8, "centre_eV": -3.73, "lower_mark_eV": -4.8, "upper_mark_eV": -2.2}, "Se 4p": {"electrons_per_atom": 5.0, "centre_eV": -2.73, "lower_mark_eV": -5.0, "upper_mark_eV": -0.5}}, "states_at_the_fermi_level_per_eV_per_atom": 0.49, "mean_states_per_eV_per_atom_in_ranges_from_the_fermi_level": {"−1.5 to 0 eV": 0.67, "−0.3 to 0 eV": 0.62, "0 to 0.3 eV": 0.29, "0 to 1.5 eV": 0.074}, "shares_at_the_fermi_level_percent": {"Se 4p": 68, "Ag 4d": 24, "Sr 4d": 3, "the rest": 5}, "states_at_the_fermi_level_per_eV_per_atom_of_its_element": {"Ag 4d": 0.23, "Sr 4d": 0.14, "Se 4p": 0.84}}, "ground_state": {"method": "r²SCAN", "program": "our DFT code", "energy_above_hull_meV_per_atom": 68, "magnetic_order": "none"}, "notes_on_the_results": {"notes": ["Within 1.5 eV of the Fermi level the density of states, per eV and atom and averaged over about 0.1 eV, is highest (0.89) at −1.10 eV. Within 1.5 eV of the Fermi level it is lowest (0.002) at +0.60 eV."]}, "run_times": {"this_property": ["Our DFT code, r²SCAN single point with density of states, 2 runs (10 atoms, 9×9×9 k-mesh, 16×16×16 k-mesh for the density of states): 76 to 84 s each on 16 vCPUs.", "Of these, the runs added for the analysis of the shells (methods run: r²SCAN) used 22 vCPU-minutes.", "Of these, the runs added for the analysis of the Fermi level (methods run: r²SCAN) used 20 vCPU-minutes.", "A calculation may also rest on runs that weren't added for it."]}}